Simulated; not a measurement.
{"formula": "Cs3BaMg2F9", "space_group": "P-3m1", "property": "Bader charges", "method": {"name": "r²SCAN, with Bader's analysis of the density", "program": "our DFT code", "known_error": "In our tests on over 100 crystals, our DFT code's and VASP's mean charges of an element differed by 0.01 e in the median, and by about 0.3 e at most, in perchlorates, where our DFT code's match a calculation with all the electrons."}, "notes": ["A Bader charge is not an oxidation state: in a salt it's usually smaller, and in an alloy it also counts how the atoms share the space.", "Our own script averages the atoms' charges, and gives any maximum of the density on a bond between two like atoms of a non-metal or metalloid to those atoms.", "The remaining notes are on the crystal's structure and ground state.", "The gap of a halide in r²SCAN is typically 25 to 35% too narrow, by our tests."], "values": {"mean_charges_e": {"Cs": 0.91, "Ba": 1.68, "Mg": 1.8, "F": -0.89}, "mean_basin_volumes_Å3": {"Cs": 31.0, "Ba": 22.8, "Mg": 4.8, "F": 15.1}}, "structure": {"cell": {"a": 6.218, "c": 7.8}, "sites": [["Cs", "1a", 0, 0, 0], ["Cs", "2d", "1/3", "2/3", 0.321], ["Ba", "1b", 0, 0, 0.5], ["Mg", "2d", "1/3", "2/3", 0.8544], ["F", "3e", 0.5, 0, 0], ["F", "6i", 0.1851, 0.8149, 0.7022]], "relaxed_in": "r²SCAN", "starting_structure": "a calculated one from the Alexandria database"}, "ground_state": {"method": "r²SCAN", "program": "our DFT code", "energy_above_hull_meV_per_atom": 44, "magnetic_order": "none"}, "run_times": {"this_property": ["Our DFT code, r²SCAN single point with Bader charges (15 atoms, 144 k-points): 24 s on 4 vCPUs (Intel Xeon)."]}}